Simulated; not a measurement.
{"formula": "C11H13N5", "space_group": "C2/c", "property": "band gap", "method": {"name": "HSE06, without phonons or spin–orbit coupling, but for the values that name the coupling", "program": "dft", "known_error": ""}, "notes": ["Coordinates of k are in the reciprocal axes of the conventional cell."], "values": {"band_gap_eV": 3.42, "gap_type": "direct", "valence_top_at": "zone-boundary point k = (1, 0, 0)", "conduction_bottom_at": "zone-boundary point k = (1, 0, 0)", "least_direct_gap_eV": 3.42, "band_gap_with_spin_orbit_eV": 3.42}, "structure": {"cell": {"a": 7.434, "b": 6.608, "c": 19.002, "beta": 98.48}, "sites": [["C", "4e", 0, 0.0375, 0.25], ["C", "8f", 0.0728, 0.2807, 0.7011], ["C", "8f", 0.0826, 0.07, 0.701], ["C", "8f", 0.1424, 0.3952, 0.6442], ["C", "8f", 0.1632, 0.3468, 0.0664], ["C", "8f", 0.2096, 0.0249, 0.4451], ["H", "4e", 0, 0.2016, 0.25], ["H", "8f", 0.0275, 0.354, 0.3601], ["H", "8f", 0.0494, 0.331, 0.0229], ["H", "8f", 0.0666, 0.02, 0.9317], ["H", "8f", 0.1514, -0.0058, 0.6622], ["H", "8f", 0.2348, 0.2019, 0.0726], ["H", "8f", 0.2278, 0.0803, 0.4999], ["N", "4e", 0, 0.6136, 0.25], ["N", "8f", 0.098, 0.4061, 0.1324], ["N", "8f", 0.2492, 0.3149, 0.6038]], "relaxed_in": "r²SCAN+rVV10", "starting_structure": "a measured one from the Crystallography Open Database"}, "ground_state": {"method": "r²SCAN+rVV10", "program": "dft", "energy_above_hull_meV_per_atom": 185, "band_gap_eV": 2.54, "magnetic_order": "none"}, "notes_on_the_results": {"notes": ["Spin–orbit coupling doesn't change the gap in r²SCAN on this structure, and so is taken not to change HSE06's.", "The remaining notes are on the crystal's structure and ground state.", "Its volume ends 5% smaller than in the measured structure from which it began. The calculation leaves out thermal and zero-point expansion."]}, "run_times": {"this_property": ["HSE06 single point with band energies (58 atoms, 30 k-points, bands at 4 k-points): 55 s on 32 vCPUs (Intel Xeon).", "r²SCAN single point, 2 runs (58 atoms): 3 s (24 k-points) and 7 s (100 k-points) on 16 vCPUs (AMD EPYC).", "r²SCAN single point with band energies, 2 runs (58 atoms, 24 k-points): 4 s (bands at 10 k-points) and 21 s (bands at 54 k-points) on 16 vCPUs.", "r²SCAN+SOC single point with band energies (58 atoms, 24 k-points, with a search for the band edges over many further k-points): 12 s on 16 vCPUs (AMD EPYC).", "Together these used 42 vCPU-minutes.", "Of these, the runs added for a study of the band edges with spin–orbit coupling (methods run: r²SCAN, r²SCAN+SOC) used 13 vCPU-minutes.", "A calculation may also rest on runs that weren't added for it."]}}